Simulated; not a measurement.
{"material": "amorphous SiO₂/largely crystalline HfO₂ with an oxide layer of 50% Al and 50% Ho, at 10.9×10¹⁴ cations/cm²", "family": "thinner and thicker dipole layers between amorphous silica and largely crystalline hafnia", "design": {"dopant": "Al", "codopant": "Ho", "share": 50, "cations": 12}, "added_cations_1e14_per_cm2": {"Al": 5.44, "Ho": 5.44}, "method": "Learned potentials made this structure. NEP89 quenched the two films, and PET-MAD relaxed them, and then, with every mass set to 25 u, melted the middle of the stack at 5000 K, held it at 3200 K for 4.5 ps, cooled it to 1400 K in 9 ps and then to 100 K, and relaxed it. r²SCAN in our DFT code at 500 eV (PAW, Γ point, dipole correction) then relaxed it for up to 12 steps, towards 0.12 eV/Å. Atoms tagged 0 stayed where the potentials put them, and those tagged 2 moved as one body. The undoped stacks' and crystalline oxides' values were calculated beforehand in our DFT code, with the same PAW files. A threshold shift is the vacuum step of a blank, which is the same stack with a layer of HfO₂, less this stack's. The learned potential is poor for open 4f shells, so it melted Y in place of Ho, and only the DFT relaxation tells the two apart. There Ho is trivalent, with its 4f electrons held in the core, so their levels are left out of the gap. The blank's layer has as many cations as this one. What HSE06 adds to the blank is taken from a blank with eight. No cell was tested for whether bonds still join the silica to the hafnia.", "check_against_measurements": "At this dose the method failed its check. With La, Al and Y, mean shifts from the blank were 0.37 V off, where predicting no shift gives 0.29, though the three came out in the measured order. From the stack with no layer, which wasn't the check's zero, they were 0.20 V off. The measured values were interpolated or scaled from other doses, and the other elements and quantities are unchecked at this one. Measured with Al alone, in other stacks: +40 mV for each 10¹⁴/cm² (Suarez-Segovia et al., IEEE Electron Device Letters), and +0.12 V for 0.56 nm of its oxide (Zheng et al., IEEE Transactions on Electron Devices, 2022). No measured shift was compared for Ho.", "limits": "There is no silicon channel, gate metal or fixed charge, and the layer was put at the interface by hand. The potentials have no explicit long-range electrostatics. PET-MAD's energies favour large dipoles more than r²SCAN's do, so it probably exaggerates differences between layers. The slab's free faces can set its gap. The melt's height is fixed by an assumed volume for each oxide, which the added thickness mostly repeats.", "note": "This is one small glass. Its step scatters from glass to glass by 0.6 to 1.2 V, depending on the layer, so only the mean of many is a prediction. A state's shares are as our DFT code divides it among the atoms, and another division would give other shares.", "caution": "Some of these results are doubtful; see the notes after them.", "zero_of_the_shifts": "The blank only adds HfO₂ to HfO₂, which should shift nothing, yet its vacuum step lies 0.41 ± 0.05 V from that of the stack with no layer, for an unknown cause. So the zero of these shifts is unsure by about that much, and those from the blank were mostly more negative than the measured ones. This layer's mean shift is negative from the blank and positive from the stack with no layer, so the calculation doesn't show which way it moves a threshold.", "threshold_shift_of_all_cells_V": {"mean": -0.282, "standard_error": 0.087, "cells": 128, "mean_from_the_stack_with_no_layer": 0.128}, "r2SCAN": {"vacuum_step_hafnia_less_silica_eV": -0.505, "slab_gap_eV": 4.436, "highest_filled_state_shares": {"Si": 0.0, "O": 0.95, "Hf": 0.04, "Ho": 0.0, "Al": 0.0}, "lowest_empty_state_shares": {"Si": 0.15, "O": 0.66, "Hf": 0.06, "Ho": 0.06, "Al": 0.06}, "threshold_shift_V": -0.999, "largest_force_left_eV_per_angstrom": 0.085, "dopants": {"Al": {"effective_coordination_number": 3.9, "oxygen_bond_angstrom": 1.76, "share_of_its_oxygens_on_Si": 0.42, "share_of_its_oxygens_on_Hf": 0.32}, "Ho": {"effective_coordination_number": 5.71, "oxygen_bond_angstrom": 2.288, "share_of_its_oxygens_on_Si": 0.26, "share_of_its_oxygens_on_Hf": 0.63}}, "Si_O_Si_bridges": 41, "oxygens_on_one_Si": 14, "O_O_bonds": 0}, "structure_from_the_learned_potentials": {"cell_angstrom": [10.5, 10.5, 30.0], "elements": "Si O Si O O O O O O Si O O Si O O O Si O O O Si O O O Si O O O O O Si O Si Si Si Si Si Si O O O O O Si Si O O O Si O O Si O Si Si O O Si O Si O O O O Si O O O O O Si O O Hf O O O O O O O O Hf Hf O Hf O O Hf O O O O O O O O O Hf Hf Hf Hf Hf Hf Hf O Hf O O O O O Hf Hf Hf Hf O O O Hf O O O Hf O O O Hf O O O O O Hf Hf O O O O Hf O Hf O O O O Ho Al Ho O Ho O Ho O O O O O O Al O O Al Ho O O Ho O O Al Al Al O O", "tags": "001010011000010001111111000001010000111000110110110101100110010001101110211221221112112121212112221212111221111211212211222211222212122112121221111111111111111111111111111111", "positions_angstrom": [[4.132, 8.754, 6.002], [2.688, 8.373, 5.3], [8.404, 7.284, 11.658], [7.721, 10.191, 6.363], [7.999, 8.442, 12.697], [3.812, 10.216, 6.61], [1.936, 1.716, 6.12], [2.131, 1.501, 11.135], [4.753, 9.297, 11.861], [5.612, 3.394, 6.714], [0.353, 2.418, 8.21], [10.269, 0.332, 6.716], [8.254, 7.881, 8.537], [9.057, 2.534, 10.397], [8.756, 3.938, 7.972], [3.432, 5.638, 8.42], [9.342, 2.672, 8.803], [4.557, 0.715, 10.311], [10.298, 5.604, 16.529], [6.528, 2.892, 10.814], [3.817, 8.029, 11.466], [5.611, 5.202, 10.282], [8.296, 2.049, 12.788], [1.352, 6.464, 10.04], [0.407, 1.832, 6.672], [3.043, 1.366, 8.39], [9.001, 9.326, 8.52], [4.945, 4.82, 6.29], [0.233, 7.231, 5.621], [10.022, 7.116, 11.79], [9.237, 6.753, 6.06], [3.608, 7.819, 9.861], [8.638, 3.799, 6.345], [2.546, 6.866, 9.045], [3.883, 5.871, 6.865], [1.753, 7.31, 6.147], [1.126, 6.848, 11.61], [5.417, 0.258, 11.603], [3.925, 3.178, 10.213], [9.83, 2.774, 5.844], [2.514, 5.866, 5.97], [5.71, 3.415, 8.318], [0.555, 3.001, 12.985], [1.808, 1.881, 12.705], [7.04, 8.724, 6.144], [5.499, 4.467, 12.894], [2.228, 4.948, 17.561], [8.46, 1.379, 8.326], [5.451, 3.652, 9.869], [7.009, 0.447, 11.204], [4.424, 7.41, 6.89], [1.441, 5.75, 16.36], [5.634, 8.903, 5.34], [5.802, 5.666, 11.814], [7.769, 1.932, 11.286], [9.16, 6.843, 7.683], [8.917, 5.226, 5.632], [3.322, 1.679, 9.969], [8.03, 7.49, 10.085], [3.354, 1.25, 6.821], [6.888, 8.104, 7.665], [1.523, 5.597, 12.48], [7.098, 3.296, 6.048], [4.581, 2.198, 6.31], [8.854, 0.055, 7.476], [1.642, 0.785, 13.844], [6.148, 9.122, 14.506], [1.863, 7.658, 7.767], [7.373, 6.051, 12.112], [4.699, 6.807, 12.109], [7.616, 8.534, 14.292], [8.114, 7.74, 5.397], [9.257, 1.527, 24.646], [6.472, 1.526, 18.687], [5.38, 3.595, 18.686], [6.448, 1.524, 24.696], [9.258, 5.029, 24.643], [7.335, 8.5, 17.274], [1.518, 3.276, 22.884], [4.013, 8.525, 24.647], [8.189, 8.534, 21.007], [10.437, 3.542, 18.758], [4.225, 6.925, 20.489], [0.052, 10.274, 24.272], [8.225, 1.541, 21.094], [4.236, 10.171, 20.591], [4.008, 1.532, 24.642], [7.998, 4.86, 20.924], [7.885, 1.526, 23.173], [5.355, 1.612, 20.454], [4.049, 6.775, 22.687], [0.227, 1.373, 20.216], [9.264, 8.527, 24.646], [2.699, 3.0, 19.208], [2.848, 5.082, 20.911], [4.005, 5.029, 24.647], [6.447, 5.025, 24.697], [4.043, 3.282, 22.687], [6.812, 5.043, 19.242], [5.302, 6.776, 24.273], [8.961, 10.043, 16.898], [2.637, 5.027, 23.171], [9.294, 3.246, 20.499], [9.743, 6.888, 20.553], [4.28, 3.344, 20.544], [6.768, 3.276, 22.883], [0.055, 6.776, 24.268], [4.093, 9.689, 16.374], [7.542, 1.166, 16.803], [0.697, 6.596, 19.156], [0.453, 0.003, 16.857], [9.294, 3.275, 22.689], [8.614, 6.87, 16.933], [1.417, 4.77, 19.439], [7.885, 5.026, 23.172], [6.928, 8.544, 19.33], [9.297, 10.274, 22.689], [1.198, 5.026, 24.694], [7.892, 3.097, 18.933], [9.422, 10.353, 20.631], [1.198, 1.525, 24.7], [6.454, 8.527, 24.698], [6.771, 10.275, 22.881], [5.297, 3.276, 24.27], [5.348, 5.094, 20.71], [5.478, 8.491, 20.857], [6.773, 6.777, 22.886], [5.305, 10.274, 24.271], [1.521, 10.276, 22.884], [4.048, 10.273, 22.69], [0.13, 8.79, 20.243], [9.298, 6.777, 22.686], [2.05, 7.248, 16.377], [2.64, 8.527, 23.173], [2.634, 1.526, 23.173], [2.915, 1.398, 21.133], [8.342, 6.715, 19.073], [1.524, 6.778, 22.879], [0.021, 4.938, 20.932], [0.048, 3.275, 24.273], [5.623, 10.092, 18.981], [7.89, 8.526, 23.174], [1.204, 8.524, 24.696], [2.952, 8.609, 21.076], [4.85, 5.515, 16.117], [8.668, 9.553, 15.004], [5.769, 0.547, 15.392], [1.892, 1.493, 19.722], [6.618, 4.97, 14.947], [4.933, 1.52, 17.354], [4.357, 7.495, 16.881], [9.905, 8.281, 17.385], [9.145, 3.447, 16.918], [10.174, 2.072, 15.382], [2.249, 8.014, 11.999], [1.899, 4.753, 15.141], [8.505, 3.92, 14.788], [2.984, 3.045, 13.121], [7.554, 5.078, 17.139], [9.429, 2.732, 13.91], [7.766, 7.016, 15.0], [5.764, 6.84, 18.864], [1.727, 4.322, 13.513], [1.38, 8.53, 18.332], [5.264, 2.894, 15.028], [5.141, 1.216, 12.923], [3.92, 3.588, 16.832], [3.323, 7.5, 18.778], [2.533, 1.705, 16.395], [4.772, 2.904, 13.357], [1.105, 1.06, 15.579], [3.482, 0.509, 17.304], [8.268, 10.336, 18.962], [2.726, 0.108, 18.887]]}, "structure_after_r2SCAN": {"cell_angstrom": [10.5, 10.5, 30.0], "elements": "Si O Si O O O O O O Si O O Si O O O Si O O O Si O O O Si O O O O O Si O Si Si Si Si Si Si O O O O O Si Si O O O Si O O Si O Si Si O O Si O Si O O O O Si O O O O O Si O O Hf O O O O O O O O Hf Hf O Hf O O Hf O O O O O O O O O Hf Hf Hf Hf Hf Hf Hf O Hf O O O O O Hf Hf Hf Hf O O O Hf O O O Hf O O O Hf O O O O O Hf Hf O O O O Hf O Hf O O O O Ho Al Ho O Ho O Ho O O O O O O Al O O Al Ho O O Ho O O Al Al Al O O", "tags": "001010011000010001111111000001010000111000110110110101100110010001101110211221221112112121212112221212111221111211212211222211222212122112121221111111111111111111111111111111", "positions_angstrom": [[4.132, 8.754, 6.002], [2.688, 8.373, 5.3], [8.449, 7.278, 11.624], [7.721, 10.191, 6.363], [8.07, 8.531, 12.53], [3.812, 10.216, 6.61], [1.936, 1.716, 6.12], [2.223, 1.413, 11.069], [4.747, 9.312, 11.816], [5.612, 3.394, 6.714], [0.353, 2.418, 8.21], [10.269, 0.332, 6.716], [8.254, 7.881, 8.537], [9.097, 2.534, 10.394], [8.756, 3.938, 7.972], [3.432, 5.638, 8.42], [9.342, 2.672, 8.803], [4.669, 0.712, 10.224], [10.643, 5.666, 16.299], [6.586, 2.879, 10.805], [3.819, 8.033, 11.448], [5.684, 5.209, 10.244], [8.37, 1.974, 12.768], [1.327, 6.482, 10.0], [0.407, 1.832, 6.672], [3.043, 1.366, 8.39], [9.001, 9.326, 8.52], [4.945, 4.82, 6.29], [0.233, 7.231, 5.621], [10.047, 7.054, 11.799], [9.237, 6.753, 6.06], [3.603, 7.828, 9.844], [8.638, 3.799, 6.345], [2.546, 6.866, 9.045], [3.883, 5.871, 6.865], [1.753, 7.31, 6.147], [1.144, 6.806, 11.586], [5.484, 0.238, 11.543], [3.983, 3.164, 10.222], [9.83, 2.774, 5.844], [2.514, 5.866, 5.97], [5.71, 3.415, 8.318], [0.7, 2.91, 12.9], [1.96, 1.808, 12.632], [7.04, 8.724, 6.144], [5.562, 4.484, 12.821], [2.6, 5.068, 17.336], [8.46, 1.379, 8.326], [5.503, 3.65, 9.874], [7.075, 0.416, 11.136], [4.424, 7.41, 6.89], [1.786, 5.824, 16.132], [5.634, 8.903, 5.34], [5.836, 5.692, 11.775], [7.82, 1.898, 11.27], [9.16, 6.843, 7.683], [8.917, 5.226, 5.632], [3.407, 1.659, 9.94], [8.054, 7.428, 10.057], [3.354, 1.25, 6.821], [6.888, 8.104, 7.665], [1.562, 5.495, 12.338], [7.098, 3.296, 6.048], [4.581, 2.198, 6.31], [8.854, 0.055, 7.476], [1.824, 0.707, 13.758], [6.346, 9.143, 14.437], [1.863, 7.658, 7.767], [7.398, 6.082, 12.129], [4.724, 6.818, 12.058], [7.821, 8.612, 14.153], [8.114, 7.74, 5.397], [9.67, 1.639, 24.372], [6.812, 1.64, 18.428], [5.759, 3.69, 18.425], [6.861, 1.637, 24.422], [9.671, 5.142, 24.37], [7.718, 8.613, 17.029], [1.931, 3.388, 22.611], [4.426, 8.638, 24.373], [8.59, 8.642, 20.736], [10.826, 3.654, 18.511], [4.605, 7.033, 20.21], [0.465, 10.386, 23.999], [8.616, 1.647, 20.814], [4.617, 10.275, 20.325], [4.421, 1.644, 24.368], [8.388, 4.973, 20.64], [8.298, 1.639, 22.899], [5.744, 1.724, 20.211], [4.462, 6.887, 22.413], [0.612, 1.506, 19.987], [9.677, 8.64, 24.373], [3.08, 3.108, 18.939], [3.244, 5.199, 20.645], [4.418, 5.142, 24.374], [6.86, 5.137, 24.424], [4.456, 3.395, 22.413], [7.177, 5.158, 18.977], [5.715, 6.888, 23.999], [9.29, 10.144, 16.654], [3.05, 5.14, 22.897], [9.672, 3.35, 20.232], [10.119, 6.998, 20.279], [4.664, 3.445, 20.283], [7.181, 3.389, 22.61], [0.468, 6.888, 23.995], [4.327, 9.789, 16.177], [7.759, 1.17, 16.565], [1.05, 6.702, 18.875], [0.83, 0.039, 16.751], [9.707, 3.387, 22.416], [8.961, 6.968, 16.682], [1.794, 4.894, 19.206], [8.298, 5.139, 22.899], [7.305, 8.652, 19.082], [9.71, 10.387, 22.415], [1.611, 5.139, 24.42], [8.281, 3.192, 18.647], [9.827, 10.464, 20.36], [1.611, 1.638, 24.426], [6.867, 8.64, 24.425], [7.184, 10.388, 22.607], [5.71, 3.389, 23.997], [5.735, 5.199, 20.439], [5.866, 8.591, 20.59], [7.186, 6.89, 22.612], [5.718, 10.387, 23.997], [1.934, 10.389, 22.611], [4.461, 10.385, 22.416], [0.517, 8.902, 19.943], [9.711, 6.89, 22.413], [2.397, 7.318, 16.101], [3.053, 8.64, 22.899], [3.047, 1.639, 22.9], [3.313, 1.528, 20.863], [8.716, 6.814, 18.803], [1.937, 6.89, 22.605], [0.407, 5.056, 20.683], [0.461, 3.387, 23.999], [6.017, 10.204, 18.735], [8.303, 8.639, 22.9], [1.618, 8.637, 24.422], [3.349, 8.713, 20.803], [5.183, 5.589, 15.916], [8.931, 9.632, 14.763], [6.01, 0.608, 15.262], [2.266, 1.609, 19.475], [6.915, 5.033, 14.758], [5.188, 1.606, 17.179], [4.654, 7.587, 16.6], [10.269, 8.36, 17.065], [9.509, 3.608, 16.728], [10.333, 1.983, 15.293], [2.261, 7.968, 11.998], [2.222, 4.776, 14.949], [8.807, 3.974, 14.601], [3.124, 2.983, 13.014], [7.896, 5.167, 16.88], [9.585, 2.651, 13.814], [8.05, 7.079, 14.785], [6.139, 6.952, 18.593], [1.875, 4.256, 13.384], [1.726, 8.631, 18.045], [5.537, 2.925, 14.894], [5.246, 1.21, 12.847], [4.243, 3.677, 16.662], [3.682, 7.602, 18.502], [2.799, 1.833, 16.186], [4.909, 2.904, 13.284], [1.371, 1.101, 15.462], [3.737, 0.622, 17.087], [8.672, 10.425, 18.698], [3.058, 0.198, 18.674]]}, "notes_on_the_results": {"known_limit": "Where our DFT code holds a lanthanide's 4f shell in the core, it uses pslibrary's PAW files with an added f projector. That projector was set by agreement with VASP, so a repeat in VASP isn't wholly independent. "}, "run_times": ["melt and quench of 2 cells with the learned potential PET-MAD, 64 runs (174 atoms): 2,247 to 5,195 s each on 4 vCPUs (AMD EPYC, Intel Xeon).", "r²SCAN relaxation in our DFT code, 128 runs (174 atoms): 154 to 872 s each on 16 vCPUs (AMD EPYC, Intel Xeon).", "HSE06 single point in our DFT code, 4 runs (174 atoms): 819 to 1,365 s each on 16 vCPUs (AMD EPYC, Intel Xeon)."]}